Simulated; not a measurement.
{"formula": "MnF4", "space_group": "I4_1/a", "property": "surface energy and band edges", "of": {"face": "(1 1 0)", "terminations": ["half a plane of F, with half a plane of F at 0.19 Å, F at 0.37 Å and F at 0.68 Å beneath it as cut", "2 F, with half a plane of F at 0.32 Å, half a plane of F at 0.48 Å and 2 Mn at 1.30 Å beneath it as cut"]}, "method": {"name": "r²SCAN+U (U = 1.7 eV on Mn) on a slab, with HSE06 for the band edges that are marked so", "program": "dft", "known_error": "Magnets with a gap are untested, and on ten faces of other crystals ionisation energies were on average 0.8 eV too low in r²SCAN and 0.4 eV off in HSE06, and up to 1.7 and 1.1 too low. No slab in those tests had a U."}, "notes": ["The slab was started in the crystal's magnetic order, and no other was tried at the face.", "The band edges are the crystal's own, and leave out the face's states in the gap, which either side may hold.", "The moments are sizes, for each element's outermost atoms, however deep those lie. Each is within a sphere whose radius is about 0.4 of its atom's shortest bond, so a change in that bond at the face changes the value by that alone.", "The cut isn't flat, but goes round some atoms.", "The cut breaks 7.4 Mn–F (1.94 Å) bonds per nm², for the two new faces together.", "The slab's two sides differ, so its energy and stress are their means, and any pair of numbers is in the order of the terminations.", "With a U, the d or f electrons at a face may have several states, and no other was sought.", "The slab is bare and stoichiometric. A learned potential (PET-OMat) chose its cut and starting positions, from which r²SCAN+U relaxed it, with its middle held. A reconstruction may have been missed.", "The remaining notes are on the crystal's structure and ground state.", "In our tests on five chlorides and bromides, the gap in r²SCAN with a U was up to 1.5 eV too narrow. We have tested no fluoride, whose gap may be several eV too narrow.", "r²SCAN+U can choose the wrong magnetic order, or give one to a crystal that really has none."], "caution": "Some of these results are doubtful; see the notes after them.", "structure": {"origin_choice": 2, "cell": {"a": 12.611, "c": 6.061}, "sites": [["Mn", "16f", 0.1203, 0.12, 0.2634], ["F", "16f", 0.0254, 0.3822, 0.2194], ["F", "16f", 0.0296, 0.3612, 0.7993], ["F", "16f", 0.1128, 0.0206, 0.4535], ["F", "16f", 0.1308, 0.017, 0.0264]], "relaxed_in": "r²SCAN+U (U = 1.7 eV on Mn)", "starting_structure": "a calculated one from the Materials Project", "slab": {"atoms": 120, "thickness_A": 26.8, "surface_cell": {"a": 6.06, "b": 9.42, "gamma": 71.2}}}, "values": {"mean_surface_energy_J_per_m2": 0.38, "ionisation_energy_eV": [11.35, 11.29], "electron_affinity_eV": [8.8, 8.73], "ionisation_energy_hse06_eV": [12.74, 12.68], "electron_affinity_hse06_eV": [8.56, 8.51], "filled_surface_states_above_valence_top_eV": 0.92, "mean_tensile_surface_stress_averaged_over_directions_N_per_m": 0.2, "outer_atoms_move_out_from_slab_middle_A": [{"F": -0.49}, {"F": -0.3}], "moment_within_spheres_of_topmost_atoms_μB": [{"Mn": 2.35}, {"Mn": 2.34}], "their_moment_within_spheres_in_the_crystal_μB": [{"Mn": 2.36}, {"Mn": 2.36}]}, "ground_state": {"method": "r²SCAN+U", "program": "dft", "energy_above_hull_meV_per_atom": 0, "magnetic_order": "antiferromagnetic", "kind_of_order_is_decided_in_this_method": false}, "notes_on_the_results": {"notes": ["Relaxing forms new Mn–F bonds of 1.69 Å in place of severed ones.", "It moves F atoms by up to 3.9 Å, so the values are of a face that has rearranged, and may no longer end as it was cut.", "The remaining notes are on the crystal's structure and ground state.", "The magnetic order is undecided, since the lowest states are too close to rank with confidence.", "The gap depends on the order: in r²SCAN+U and on the same k-points, another state, with a net moment of 3.0 μB per formula unit, has a gap that is 0.26 eV narrower."]}, "run_times": {"this_property": ["The learned potential PET-OMat, first guess at the structure, which DFT may not use (40 atoms): 12 s on 4 vCPUs (AMD EPYC).", "The learned potential PET-OMat, screening and relaxations of candidate slabs, 5 runs: from 13 s (at most 96 atoms) to 22 min (at most 200 atoms, 12 faces) on 16 vCPUs (AMD EPYC), summing to 37 min.", "r²SCAN+U relaxation in a fixed cell, 6 runs (spin-polarised, cell with vacuum): from 90 s (80 atoms, 4 k-points, 6 steps) to 8.8 min (200 atoms, 4 k-points, 6 steps) on 16 vCPUs (AMD EPYC), summing to 25 min.", "r²SCAN+U single point, 13 runs (spin-polarised): from 39 s (40 atoms, 36 k-points) to 6.8 min (200 atoms, 6 k-points, cell with vacuum) on 16 vCPUs (AMD EPYC), summing to 29 min.", "r²SCAN+U single point with band energies, 4 runs (spin-polarised): from 19 s (40 atoms, 24 k-points, bands at 1 k-point) to 14 min (200 atoms, 6 k-points, bands at 14 k-points, cell with vacuum) on 16 vCPUs (AMD EPYC), summing to 26 min.", "HSE06 single point with band energies (40 atoms, 24 k-points, bands at 1 k-point, spin-polarised): 75 s on 32 vCPUs (AMD EPYC).", "HSE06 single point, 3 runs (spin-polarised, cell with vacuum): from 3.2 min to 4.3 min (both of those: 80 atoms, 4 k-points) on 16 vCPUs (AMD EPYC), summing to 11 min.", "Together these used 35 vCPU-hours.", "These runs were for 3 cuts of its faces together."]}}